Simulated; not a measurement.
{"series": "On SrF₂(111), one Sr atom takes one Me₂amd after another", "what_changes": "their number", "about": "These values are gathered from the members' own records, and the series may have further members that aren't given here. A pair of members is compared in the methods that have both. The methods disagree on it if two put it in opposite orders, each by more than any stated margin, and it's otherwise too close to tell if one is within that margin. Signs are counted likewise. A percentage is null where the mean size is within the margin. Agreement between methods doesn't show that they're right.", "quantities": [{"quantity": "the energy to take up the last ligand from its acid, in eV", "methods_and_checks": ["A model of a step in thermal atomic layer etching. Materials and reagents are varied systematically, so this pair needn't be a known or workable etch. Each value is the energy of its equation's right side less the left, so a large positive one is a very unfavourable step. What isn't in square brackets is a gas. Each gas is the one written molecule, though some would condense or form dimers, as those of Al and Ga do strongly. Plane-wave PAW DFT, with no zero-point terms. Learned potentials proposed the structures, r²SCAN+rVV10 converged them, and any other method is a single point on those. RPBE has no dispersion term, so can put a state that dispersion binds, as it does a large adsorbed molecule, far too high. This sort missed our check against the temperatures at which chlorosilanes and TiCl₄ begin to etch fluoride powders, which tests only an order. Over 17 cases, the energy of an atom's whole removal from one flat face in r²SCAN+rVV10 put 28 of 38 like pairs (74%) in the measured order, where the mark was 75% and chance gives 50%. Those cases rest on seven slabs, and no other ligand or sort of surface was tested. With two or more ligands on the atom, one search alone can miss a far lower form. "], "members": [{"member": "1", "note": "[surface] + H(Me₂amd) → [Sr with 1 Me₂amd] + HF. Me₂amd is N,N'-dimethylacetamidinate.", "r²SCAN+rVV10": 1.4, "HSE06-D3(BJ)": 1.21, "rev-vdW-DF2": 1.43, "RPBE": 2.01, "ωB97M-V": 1.39}, {"member": "2", "note": "[Sr with 1 Me₂amd] + H(Me₂amd) → [Sr with 2 Me₂amd] + HF. Me₂amd is N,N'-dimethylacetamidinate.", "r²SCAN+rVV10": 1.28, "HSE06-D3(BJ)": 1.11, "rev-vdW-DF2": 1.3, "RPBE": 2.12, "ωB97M-V": 1.24}], "agreement": {"margin": 0.03, "all methods but RPBE": {"on_each_member's_sign": {"agree": 2, "disagree": 0}, "on_each_pair's_order": {"agree": 1, "disagree": 0}}, "all methods": {"on_each_member's_sign": {"agree": 2, "disagree": 0}, "on_each_pair's_order": {"agree": 0, "disagree": 1}}, "HSE06-D3(BJ) against r²SCAN+rVV10": {"on_each_member's_sign": {"agree": 2, "disagree": 0}, "on_each_pair's_order": {"agree": 1, "disagree": 0}, "mean_difference": -0.18, "mean_absolute_difference_as_percent_of_the_mean_size": 13.4, "mean_absolute_difference_in_changes_between_members_as_percent_of_their_mean_size": 16.7}, "rev-vdW-DF2 against r²SCAN+rVV10": {"on_each_member's_sign": {"agree": 2, "disagree": 0}, "on_each_pair's_order": {"agree": 1, "disagree": 0}, "mean_difference": 0.025, "mean_absolute_difference_as_percent_of_the_mean_size": 1.9, "mean_absolute_difference_in_changes_between_members_as_percent_of_their_mean_size": 8.3}, "ωB97M-V against r²SCAN+rVV10": {"on_each_member's_sign": {"agree": 2, "disagree": 0}, "on_each_pair's_order": {"agree": 1, "disagree": 0}, "mean_difference": -0.025, "mean_absolute_difference_as_percent_of_the_mean_size": 1.9, "mean_absolute_difference_in_changes_between_members_as_percent_of_their_mean_size": 25.0}, "RPBE against r²SCAN+rVV10": {"on_each_member's_sign": {"agree": 2, "disagree": 0}, "on_each_pair's_order": {"agree": 0, "disagree": 1}, "mean_difference": 0.725, "mean_absolute_difference_as_percent_of_the_mean_size": 54.1, "mean_absolute_difference_in_changes_between_members_as_percent_of_their_mean_size": 191.7}}}, {"quantity": "the energy for the atom to leave with its ligands, in eV", "methods_and_checks": ["A model of a step in thermal atomic layer etching. Materials and reagents are varied systematically, so this pair needn't be a known or workable etch. Each value is the energy of its equation's right side less the left, so a large positive one is a very unfavourable step. What isn't in square brackets is a gas. Each gas is the one written molecule, though some would condense or form dimers, as those of Al and Ga do strongly. Plane-wave PAW DFT, with no zero-point terms. Learned potentials proposed the structures, r²SCAN+rVV10 converged them, and any other method is a single point on those. RPBE has no dispersion term, so can put a state that dispersion binds, as it does a large adsorbed molecule, far too high. This sort missed our check against the temperatures at which chlorosilanes and TiCl₄ begin to etch fluoride powders, which tests only an order. Over 17 cases, the energy of an atom's whole removal from one flat face in r²SCAN+rVV10 put 28 of 38 like pairs (74%) in the measured order, where the mark was 75% and chance gives 50%. Those cases rest on seven slabs, and no other ligand or sort of surface was tested. With two or more ligands on the atom, one search alone can miss a far lower form. "], "members": [{"member": "1", "note": "[Sr with 1 Me₂amd] → [vacancy] + SrF(Me₂amd).", "r²SCAN+rVV10": 5.79, "HSE06-D3(BJ)": 5.77, "rev-vdW-DF2": 5.2, "RPBE": 3.55, "ωB97M-V": 5.85}, {"member": "2", "note": "[Sr with 2 Me₂amd] → [vacancy] + Sr(Me₂amd)₂.", "r²SCAN+rVV10": 4.96, "HSE06-D3(BJ)": 5.06, "rev-vdW-DF2": 4.39, "RPBE": 2.02, "ωB97M-V": 5.04}], "agreement": {"margin": 0.03, "all methods but RPBE": {"on_each_member's_sign": {"agree": 2, "disagree": 0}, "on_each_pair's_order": {"agree": 1, "disagree": 0}}, "all methods": {"on_each_member's_sign": {"agree": 2, "disagree": 0}, "on_each_pair's_order": {"agree": 1, "disagree": 0}}, "HSE06-D3(BJ) against r²SCAN+rVV10": {"on_each_member's_sign": {"agree": 2, "disagree": 0}, "on_each_pair's_order": {"agree": 1, "disagree": 0}, "mean_difference": 0.04, "mean_absolute_difference_as_percent_of_the_mean_size": 1.1, "mean_absolute_difference_in_changes_between_members_as_percent_of_their_mean_size": 14.5}, "rev-vdW-DF2 against r²SCAN+rVV10": {"on_each_member's_sign": {"agree": 2, "disagree": 0}, "on_each_pair's_order": {"agree": 1, "disagree": 0}, "mean_difference": -0.58, "mean_absolute_difference_as_percent_of_the_mean_size": 10.8, "mean_absolute_difference_in_changes_between_members_as_percent_of_their_mean_size": 2.4}, "ωB97M-V against r²SCAN+rVV10": {"on_each_member's_sign": {"agree": 2, "disagree": 0}, "on_each_pair's_order": {"agree": 1, "disagree": 0}, "mean_difference": 0.07, "mean_absolute_difference_as_percent_of_the_mean_size": 1.3, "mean_absolute_difference_in_changes_between_members_as_percent_of_their_mean_size": 2.4}, "RPBE against r²SCAN+rVV10": {"on_each_member's_sign": {"agree": 2, "disagree": 0}, "on_each_pair's_order": {"agree": 1, "disagree": 0}, "mean_difference": -2.59, "mean_absolute_difference_as_percent_of_the_mean_size": 48.2, "mean_absolute_difference_in_changes_between_members_as_percent_of_their_mean_size": 84.3}}}, {"quantity": "the energy of the whole removal from this site, in eV", "methods_and_checks": ["A model of a step in thermal atomic layer etching. Materials and reagents are varied systematically, so this pair needn't be a known or workable etch. Each value is the energy of its equation's right side less the left, so a large positive one is a very unfavourable step. What isn't in square brackets is a gas. Each gas is the one written molecule, though some would condense or form dimers, as those of Al and Ga do strongly. Plane-wave PAW DFT, with no zero-point terms. Learned potentials proposed the structures, r²SCAN+rVV10 converged them, and any other method is a single point on those. RPBE has no dispersion term, so can put a state that dispersion binds, as it does a large adsorbed molecule, far too high. This sort missed our check against the temperatures at which chlorosilanes and TiCl₄ begin to etch fluoride powders, which tests only an order. Over 17 cases, the energy of an atom's whole removal from one flat face in r²SCAN+rVV10 put 28 of 38 like pairs (74%) in the measured order, where the mark was 75% and chance gives 50%. Those cases rest on seven slabs, and no other ligand or sort of surface was tested. With two or more ligands on the atom, one search alone can miss a far lower form. "], "members": [{"member": "1", "note": "[surface] + H(Me₂amd) → [vacancy] + SrF(Me₂amd) + HF.", "r²SCAN+rVV10": 7.19, "HSE06-D3(BJ)": 6.98, "rev-vdW-DF2": 6.63, "RPBE": 5.56, "ωB97M-V": 7.24}, {"member": "2", "note": "[surface] + 2 H(Me₂amd) → [vacancy] + Sr(Me₂amd)₂ + 2 HF.", "r²SCAN+rVV10": 7.64, "HSE06-D3(BJ)": 7.38, "rev-vdW-DF2": 7.12, "RPBE": 6.15, "ωB97M-V": 7.67}], "agreement": {"margin": 0.03, "all methods but RPBE": {"on_each_member's_sign": {"agree": 2, "disagree": 0}, "on_each_pair's_order": {"agree": 1, "disagree": 0}}, "all methods": {"on_each_member's_sign": {"agree": 2, "disagree": 0}, "on_each_pair's_order": {"agree": 1, "disagree": 0}}, "HSE06-D3(BJ) against r²SCAN+rVV10": {"on_each_member's_sign": {"agree": 2, "disagree": 0}, "on_each_pair's_order": {"agree": 1, "disagree": 0}, "mean_difference": -0.235, "mean_absolute_difference_as_percent_of_the_mean_size": 3.2, "mean_absolute_difference_in_changes_between_members_as_percent_of_their_mean_size": 11.1}, "rev-vdW-DF2 against r²SCAN+rVV10": {"on_each_member's_sign": {"agree": 2, "disagree": 0}, "on_each_pair's_order": {"agree": 1, "disagree": 0}, "mean_difference": -0.54, "mean_absolute_difference_as_percent_of_the_mean_size": 7.3, "mean_absolute_difference_in_changes_between_members_as_percent_of_their_mean_size": 8.9}, "ωB97M-V against r²SCAN+rVV10": {"on_each_member's_sign": {"agree": 2, "disagree": 0}, "on_each_pair's_order": {"agree": 1, "disagree": 0}, "mean_difference": 0.04, "mean_absolute_difference_as_percent_of_the_mean_size": 0.5, "mean_absolute_difference_in_changes_between_members_as_percent_of_their_mean_size": 4.4}, "RPBE against r²SCAN+rVV10": {"on_each_member's_sign": {"agree": 2, "disagree": 0}, "on_each_pair's_order": {"agree": 1, "disagree": 0}, "mean_difference": -1.56, "mean_absolute_difference_as_percent_of_the_mean_size": 21.0, "mean_absolute_difference_in_changes_between_members_as_percent_of_their_mean_size": 31.1}}}, {"quantity": "the energy of the whole removal from the bulk crystal, in eV", "methods_and_checks": ["A model of a step in thermal atomic layer etching. Materials and reagents are varied systematically, so this pair needn't be a known or workable etch. Each value is the energy of its equation's right side less the left, so a large positive one is a very unfavourable step. What isn't in square brackets is a gas. Each gas is the one written molecule, though some would condense or form dimers, as those of Al and Ga do strongly. Plane-wave PAW DFT, with no zero-point terms. Learned potentials proposed the structures, r²SCAN+rVV10 converged them, and any other method is a single point on those. RPBE has no dispersion term, so can put a state that dispersion binds, as it does a large adsorbed molecule, far too high. This sort missed our check against the temperatures at which chlorosilanes and TiCl₄ begin to etch fluoride powders, which tests only an order. Over 17 cases, the energy of an atom's whole removal from one flat face in r²SCAN+rVV10 put 28 of 38 like pairs (74%) in the measured order, where the mark was 75% and chance gives 50%. Those cases rest on seven slabs, and no other ligand or sort of surface was tested. With two or more ligands on the atom, one search alone can miss a far lower form. "], "members": [{"member": "1", "note": "[Sr's share of the crystal] + H(Me₂amd) → SrF(Me₂amd) + HF.", "r²SCAN+rVV10": 5.03, "HSE06-D3(BJ)": 4.91, "rev-vdW-DF2": 4.61, "RPBE": 3.8, "ωB97M-V": 5.0}, {"member": "2", "note": "[Sr's share of the crystal] + 2 H(Me₂amd) → Sr(Me₂amd)₂ + 2 HF.", "r²SCAN+rVV10": 5.48, "HSE06-D3(BJ)": 5.31, "rev-vdW-DF2": 5.1, "RPBE": 4.39, "ωB97M-V": 5.43}], "agreement": {"margin": 0.03, "all methods but RPBE": {"on_each_member's_sign": {"agree": 2, "disagree": 0}, "on_each_pair's_order": {"agree": 1, "disagree": 0}}, "all methods": {"on_each_member's_sign": {"agree": 2, "disagree": 0}, "on_each_pair's_order": {"agree": 1, "disagree": 0}}, "HSE06-D3(BJ) against r²SCAN+rVV10": {"on_each_member's_sign": {"agree": 2, "disagree": 0}, "on_each_pair's_order": {"agree": 1, "disagree": 0}, "mean_difference": -0.145, "mean_absolute_difference_as_percent_of_the_mean_size": 2.8, "mean_absolute_difference_in_changes_between_members_as_percent_of_their_mean_size": 11.1}, "rev-vdW-DF2 against r²SCAN+rVV10": {"on_each_member's_sign": {"agree": 2, "disagree": 0}, "on_each_pair's_order": {"agree": 1, "disagree": 0}, "mean_difference": -0.4, "mean_absolute_difference_as_percent_of_the_mean_size": 7.6, "mean_absolute_difference_in_changes_between_members_as_percent_of_their_mean_size": 8.9}, "ωB97M-V against r²SCAN+rVV10": {"on_each_member's_sign": {"agree": 2, "disagree": 0}, "on_each_pair's_order": {"agree": 1, "disagree": 0}, "mean_difference": -0.04, "mean_absolute_difference_as_percent_of_the_mean_size": 0.8, "mean_absolute_difference_in_changes_between_members_as_percent_of_their_mean_size": 4.4}, "RPBE against r²SCAN+rVV10": {"on_each_member's_sign": {"agree": 2, "disagree": 0}, "on_each_pair's_order": {"agree": 1, "disagree": 0}, "mean_difference": -1.16, "mean_absolute_difference_as_percent_of_the_mean_size": 22.1, "mean_absolute_difference_in_changes_between_members_as_percent_of_their_mean_size": 31.1}}}]}